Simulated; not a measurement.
{"formula": "BaCaHg2F8", "space_group": "I-4m2", "property": "refractive index and optical absorption", "method": {"name": "r²SCAN by independent particles, moved to HSE06's gap, without excitons, local fields, phonons or spin–orbit coupling", "program": "dft", "known_error": "In our tests on 54 crystals with direct gaps over 1.2 eV, it missed the refractive index measured below the gap by 3% on average, while Abbe numbers were about a quarter too high, and absorption near the edge was often only half the measured."}, "notes": ["If p, d or f levels of Hg form a band edge, spin–orbit coupling mixes them, which can brighten a weak or forbidden transition, though not one that parity forbids, and can shrink the spread between polarisations.", "The onsets rest on HSE06's gap, which is too narrow in such halides, and leave out excitons, which lower a real edge and so take back part of that error. In our tests on five, that gap lay from 1.5 eV under the measured edge of absorption to 0.3 above it.", "The remaining notes are on the crystal's structure and ground state.", "The gap of a halide in r²SCAN is typically 25 to 35% too narrow, by our tests.", "With spin–orbit coupling a gap in r²SCAN is usually too narrow, so it needn't be nearer the real one than the gap without."], "caution": "Some of these results are doubtful; see the notes after them.", "values": {"refractive_index_at_long_wavelengths": 1.63, "electronic_permittivity": 2.65, "refractive_index_at_589_nm": 1.65, "birefringence_at_long_wavelengths": 0.006, "birefringence_at_589_nm": 0.007, "abbe_number": 46, "onset_of_direct_absorption_at_1_per_μm_eV": 5.19, "onset_above_band_gap_eV": 0.84, "onset_of_direct_absorption_at_10_per_μm_eV": 5.62, "direct_absorption_at_589_nm_per_μm": 0, "efficiency_of_an_ideal_solar_cell_0.5_μm_thick_by_direct_absorption_percent": 0.0}, "structure": {"cell": {"a": 5.683, "c": 11.388}, "sites": [["Ba", "2a", 0, 0, 0], ["Ca", "2c", 0, 0.5, 0.25], ["Hg", "2b", 0, 0, 0.5], ["Hg", "2d", 0, 0.5, 0.75], ["F", "16j", 0.2336, 0.2403, 0.3673]], "relaxed_in": "r²SCAN", "starting_structure": "a calculated one from the Alexandria database"}, "ground_state": {"method": "r²SCAN", "program": "dft", "energy_above_hull_meV_per_atom": 41, "magnetic_order": "none"}, "notes_on_the_results": {"notes": ["Every transition is moved up by 1.36 eV, which makes the least direct gap 4.35 eV, as in HSE06. That is also its band gap.", "The transition across r²SCAN's least direct gap, at Γ, is forbidden or nearly so: its Kane energy 2|p|²/m is under 0.01 eV. The first transition at that point whose mean Kane energy is 1 eV or more lies 0.89 eV higher.", "Direct absorption that is under 1 per μm, but can still matter in a thick piece, begins at the least direct gap of 4.35 eV.", "Some polarisation reaches 1 per μm at 5.14 eV, and at 5.25 eV all of them do, a spread of 0.10 eV. By axis, it is first reached at 5.14 eV across c and 5.25 eV along c.", "Up to 11 eV, the mean ε₂, smoothed by 0.1 eV, has peaks of 1.8 at 6.8 eV and 1.4 at 8.2 eV.", "Spin–orbit coupling, which is left out, narrows the least direct gap by 0.13 eV, and may move the onsets by as much."]}, "run_times": {"this_property": ["HSE06 single point with band energies (12 atoms, 75 k-points, bands at 5 k-points): 50 s on 16 vCPUs (Intel Xeon).", "r²SCAN single point with independent-particle optics (12 atoms, 5×5×5 k-mesh, 107 bands, k·p interpolation between the k-points): 50 s on 4 vCPUs (Intel Xeon).", "r²SCAN single point with independent-particle optics (12 atoms, 5×5×5 k-mesh, 1 k-point for the optics, 30 empty bands): 25 s on 4 vCPUs (Intel Xeon).", "Together these used 18 vCPU-minutes."]}}